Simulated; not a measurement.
{"formula": "MgSn4Te5", "space_group": "R-3m", "property": "dielectric response", "method": {"name": "r²SCAN perturbation theory for the field, and r²SCAN+rVV10 finite displacements for the vibrations, at 0 K", "program": "dft", "known_error": "In our tests against measurements, in r²SCAN, electronic permittivities were typically 5% off (81 crystals)."}, "notes": ["HSE06, or a U, can also open a gap in a crystal that is really a metal, and an insulator's response then doesn't apply to it.", "The remaining notes are on the crystal's structure and ground state.", "The ground state's two gaps alone don't show whether spin–orbit coupling has inverted the bands."], "caution": "The crystal's structure or ground state is in some doubt; see the notes after the results.", "values": {"static_permittivity": null, "electronic_permittivity": null, "ionic_permittivity": null, "refractive_index": null, "principal_refractive_indices": null, "birefringence": null, "reflectance_below_the_gap": null, "electronic_polarisability_Å3_per_formula_unit": null, "static_permittivity_tensor": null, "electronic_permittivity_tensor": null, "born_charges_e": null, "infrared_active_frequencies_cm-1": null, "permittivity_that_each_adds": null, "other_optical_frequencies_cm-1": null, "highest_polar_longitudinal_frequency_cm-1": null}, "structure": {"cell": {"a": 4.434, "c": 54.104}, "sites": [["Mg", "3a", 0, 0, 0], ["Sn", "6c", 0, 0, 0.2007], ["Sn", "6c", 0, 0, 0.3981], ["Te", "3b", 0, 0, 0.5], ["Te", "6c", 0, 0, 0.0985], ["Te", "6c", 0, 0, 0.3037]], "relaxed_in": "r²SCAN+rVV10", "starting_structure": "a calculated one from the Alexandria database"}, "ground_state": {"method": "r²SCAN+rVV10", "program": "dft", "energy_above_hull_meV_per_atom": 26, "magnetic_order": "none"}, "notes_on_the_results": {"notes": ["No permittivity is given. In r²SCAN+rVV10 the crystal has no gap, so it screens a steady field completely.", "The crystal has no gap in r²SCAN+rVV10, and a separate run found one of 0.21 eV in HSE06. Band gap in HSE06, with spin–orbit coupling: 0.10 eV, against 0.21 eV without it. With it the least direct gap is 0.17 eV.", "The remaining notes are on the crystal's structure and ground state.", "The ground state's bands, in r²SCAN+rVV10, touch or overlap only slightly, and that functional can close a real gap."]}}